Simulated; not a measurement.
{"formula": "Mg6Zn5Sn", "space_group": "Immm", "property": "barrier to an atom's migration", "of": {"atom": "Mg", "mechanism": "vacancy", "path": "the easiest"}, "method": {"name": "a search for hops in the learned potential PET-MAD, which gave no path to be calculated in r²SCAN", "program": "UPET 0.3.1 and ASE 3.30", "known_error": "For vacancies in eight pure metals in our tests, plain r²SCAN missed measured barriers by 0.12 eV on average."}, "notes": ["Within one search, any second potential only recalculates the energies, with no atom moved, and its figures aren't given here.", "The values leave out spin–orbit coupling."], "caution": "Some of these results are doubtful; see the notes after them.", "values": {"barrier_eV": null}, "structure": {"cell": {"a": 4.215, "b": 8.164, "c": 12.838}, "sites": [["Mg", "4g", 0, 0.2275, 0], ["Mg", "8l", 0, 0.2608, 0.3313], ["Zn", "2b", 0, 0.5, 0.5], ["Zn", "4i", 0, 0, 0.1733], ["Zn", "4j", 0.5, 0, 0.3307], ["Sn", "2c", 0.5, 0.5, 0]], "relaxed_in": "r²SCAN", "starting_structure": "a calculated one from the Alexandria database"}, "ground_state": {"method": "r²SCAN", "program": "dft", "energy_above_hull_meV_per_atom": 118, "magnetic_order": "none"}, "notes_on_the_results": {"notes": ["No barrier is given, since in the learned potential PET-MAD the atoms round the vacancy rearrange too far for it to be followed from site to site, which can be a sign that the crystal itself is unstable. That rests on structures that the potential relaxed and DFT didn't."]}, "run_times": {"this_property": ["The learned potential PET-MAD, relaxations and nudged elastic bands for a vacancy's hops, unfinished (95 atoms): 2.2 min on 16 vCPUs (AMD EPYC)."]}}